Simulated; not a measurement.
{"formula": "PrCuSe2", "space_group": "P2_1/c", "property": "orbital make-up of the electronic states", "method": {"name": "r²SCAN, with Löwdin's projections of the states", "program": "our DFT code", "known_error": "In our tests on 61 crystals, our DFT code and VASP agreed within 0.05 eV on a centre and 1 point on a share nine times in ten, but another choice of orbitals often changes a share by 10 to 60% of itself, and typically moves a centre by 0.1 eV, or by 0.3 for an early metal's d and 0.7 for a metal's p."}, "notes": ["Our DFT code projects the states on free atoms' orbitals, made orthogonal by Löwdin's method, and our own script averages over energy, so counts and shares are approximate.", "A shell's centre is the mean energy of the middle 80% of its filled states, over all its element's atoms, and its marks are the means around their 10% and 90% points. Its count includes its share of the bonds, so a formally empty shell has one too.", "Energies are from the valence-band top, and states are counted down to −12 eV, or −17 for Pr 5d and Se 4p. A shell may have gaps between its marks, so its centre is a mean and needn't be a level. Weight in a distant band can pull a mark far out, and the centre too.", "The shares of the highest filled and the lowest empty state are means over any states that are degenerate with them. Those within 0.3 eV can differ, since a flatter band nearby can outweigh that state.", "The rest of the states lies in shells that aren't named, such as most elements' outer s, or in no orbital, as between the atoms. Most metals' empty p shells aren't projected on, so their neighbours' counts and shares take in part of that weight.", "The d shell of Pr is wide enough to take in part of the neighbours' states, so its weight in the filled states can be too high.", "These states are calculated without spin–orbit coupling, which would split Se 4p.", "The remaining notes are on the crystal's structure and ground state.", "Pr is calculated as trivalent, with its 4f electrons held in the core, so their moment and levels are left out. Its PAW file is pslibrary's, regenerated with an added f projector that was set by agreement with VASP.", "r²SCAN puts Cu's and Ag's filled d levels too high, so such a compound's gap is typically 0.6 to 1.1 eV too narrow, and can close."], "values": {"filled_shells": {"Pr 5d": {"electrons_per_atom": 1.9, "centre_eV": null, "lower_mark_eV": null, "upper_mark_eV": -1.1}, "Cu 3d": {"electrons_per_atom": 9.8, "centre_eV": -2.07, "lower_mark_eV": -3.6, "upper_mark_eV": -0.9}, "Se 4p": {"electrons_per_atom": 4.7, "centre_eV": -2.99, "lower_mark_eV": -4.8, "upper_mark_eV": -0.9}}, "shares_within_0.3_eV_of_the_valence_band_top_percent": {"Se 4p": 58, "Cu 3d": 34, "Pr 5d": 4, "the rest": 3}, "shares_within_0.3_eV_of_the_conduction_band_bottom_percent": {"Pr 5d": 55, "Se 4p": 11, "Cu 3d": 6, "the rest": 28}, "shares_of_the_highest_filled_state_percent": {"Se 4p": 66, "Cu 3d": 30, "Pr 5d": 3, "the rest": 2}, "shares_of_the_lowest_empty_state_percent": {"Pr 5d": 54, "Se 4p": 7, "Cu 3d": 6, "the rest": 33}}, "structure": {"cell": {"a": 6.788, "b": 7.527, "c": 7.216, "beta": 96.86}, "sites": [["Pr", "4e", 0.1921, 0.048, 0.3], ["Cu", "4e", 0.4309, 0.6572, 0.4513], ["Se", "4e", 0.086, 0.7237, 0.4979], ["Se", "4e", 0.4065, 0.1135, 0.7229]], "relaxed_in": "r²SCAN", "starting_structure": "a measured one from the Crystallography Open Database"}, "ground_state": {"method": "r²SCAN", "program": "our DFT code", "energy_above_hull_meV_per_atom": 0, "magnetic_order_without_4f_moments": "none"}, "notes_on_the_results": {"notes": ["Part of Pr 5d lies far down, among the s bands, which pull its lower mark down to −10.6 eV, and can pull its centre too, which comes out at −3.48 eV, so neither is given as a value."]}, "run_times": {"this_property": ["Our DFT code, r²SCAN single point with density of states (16 atoms, 4×4×4 k-mesh, 576-point k-mesh for the density of states): 81 s on 16 vCPUs (AMD EPYC)."]}}